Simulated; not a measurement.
{"material": "amorphous SiO₂/largely crystalline HfO₂ with an oxide layer of 50% Al and 50% Ca", "family": "dipole layers between amorphous silica and largely crystalline hafnia", "design": {"dopant": "Ca", "codopant": "Al", "share": 50}, "added_cations_1e14_per_cm2": {"Al": 3.63, "Ca": 3.63}, "method": "Learned potentials made this structure. NEP89 quenched the two films, and PET-MAD relaxed them, and then, with every mass set to 25 u, melted the middle of the stack at 5000 K, held it at 3200 K for 4.5 ps, cooled it to 1400 K in 9 ps and then to 100 K, and relaxed it. r²SCAN at 500 eV (PAW, Γ point, dipole correction) then relaxed it for up to 12 steps, towards 0.12 eV/Å. Atoms tagged 0 stayed where the potentials put them, and those tagged 2 moved as one body. The undoped stacks' and crystalline oxides' values were calculated beforehand in the DFT code, with the same PAW files. A threshold shift is the vacuum step of a blank, which is the same stack with a layer of HfO₂, less this stack's.", "check_against_measurements": "This method missed its check: for six elements, differences between mean shifts were 0.32 V off, where 0.25 was allowed and predicting no change gives 0.44. That supports a large change's direction, and not its size. The other quantities are unchecked. Measured with Al alone, in other stacks: +40 mV for each 10¹⁴/cm² (Suarez-Segovia et al., IEEE Electron Device Letters), and +0.12 V for 0.56 nm of its oxide (Zheng et al., IEEE Transactions on Electron Devices, 2022). No measured shift was compared for Ca.", "limits": "There is no silicon channel, gate metal or fixed charge, and the layer was put at the interface by hand. The potentials have no explicit long-range electrostatics. PET-MAD's energies favour large dipoles more than r²SCAN's do, so it probably exaggerates differences between layers. The slab's free faces can set its gap. The melt's height is fixed by an assumed volume for each oxide, which the added thickness mostly repeats.", "note": "This is one small glass. Its step scatters from glass to glass by 0.6 to 1.2 V, depending on the layer, so only the mean of many is a prediction. A state's shares are as the DFT code divides it among the atoms, and another division would give other shares.", "zero_of_the_shifts": "The blank only adds HfO₂ to HfO₂, which should shift nothing, yet its vacuum step lies 0.26 ± 0.05 V from that of the stack with no layer, for an unknown cause. So the zero of these shifts is unsure by about that much, and those from the blank were mostly more negative than the measured ones.", "threshold_shift_of_all_cells_V": {"mean": -0.407, "standard_error": 0.08, "cells": 128, "mean_from_the_stack_with_no_layer": -0.143}, "r2SCAN": {"vacuum_step_hafnia_less_silica_eV": 0.027, "slab_gap_eV": 4.054, "highest_filled_state_shares": {"Si": 0.0, "O": 0.95, "Hf": 0.04, "Ca": 0.01, "Al": 0.01}, "lowest_empty_state_shares": {"Si": 0.25, "O": 0.68, "Hf": 0.02, "Ca": 0.04, "Al": 0.01}, "threshold_shift_V": -2.002, "largest_force_left_eV_per_angstrom": 0.072, "dopants": {"Al": {"effective_coordination_number": 4.17, "oxygen_bond_angstrom": 1.797, "share_of_its_oxygens_on_Si": 0.47, "share_of_its_oxygens_on_Hf": 0.53}, "Ca": {"effective_coordination_number": 5.31, "oxygen_bond_angstrom": 2.385, "share_of_its_oxygens_on_Si": 0.3, "share_of_its_oxygens_on_Hf": 0.7}}, "Si_O_Si_bridges": 43, "oxygens_on_one_Si": 10, "O_O_bonds": 0}, "structure_from_the_learned_potentials": {"cell_angstrom": [10.5, 10.5, 29.0], "elements": "Si Si O O O Si O Si Si O O Si O O Si O O O O O O Si O O Si Si Si Si O O O Si O O O O Si O Si O O O O O Si O O O Si O O Si O Si O O Si O O O Si O Si O O O O O Si O Si O O O O Hf O Hf O Hf O O Hf O Hf Hf O O Hf O O O Hf O Hf O Hf O O O Hf O Hf O Hf Hf O Hf O O O O O O O O O O O O Hf O O O O Hf Hf O O Hf O O O Hf Hf Hf O Hf O O Hf O O O O Ca O Al O O Al O Al Al Ca O O Ca Ca O O O", "tags": "011011000100011110110110101111011001110111111100100100111010000011000100212111112222122221121212211111221112212111212121221212121222212221112211111111111111111111", "positions_angstrom": [[5.265, 9.789, 6.537], [7.503, 5.802, 9.562], [6.887, 3.561, 13.351], [4.364, 3.748, 6.942], [8.607, 5.394, 10.693], [0.254, 4.174, 13.309], [2.082, 4.79, 7.592], [4.171, 7.804, 8.55], [0.012, 1.104, 7.264], [3.21, 9.725, 12.319], [4.382, 6.175, 8.27], [0.307, 8.926, 6.272], [2.952, 1.602, 7.747], [6.601, 0.966, 13.564], [9.191, 8.434, 11.761], [8.968, 1.881, 12.893], [5.925, 5.855, 12.826], [5.263, 8.869, 7.915], [10.452, 3.89, 11.727], [9.137, 9.962, 12.245], [6.665, 4.502, 9.063], [3.742, 8.337, 11.659], [1.792, 2.933, 9.478], [0.81, 10.486, 6.376], [10.018, 0.618, 12.99], [8.231, 9.89, 6.509], [1.178, 6.73, 12.224], [6.413, 7.124, 11.966], [7.309, 4.609, 17.985], [0.916, 0.675, 12.169], [0.596, 0.721, 8.762], [4.028, 4.661, 16.022], [1.13, 2.984, 13.844], [3.448, 6.298, 5.901], [4.139, 8.991, 5.611], [7.86, 7.716, 12.39], [2.51, 0.671, 11.885], [7.057, 2.31, 11.021], [2.056, 1.378, 9.08], [2.695, 7.246, 12.201], [9.267, 8.264, 10.145], [9.434, 4.669, 14.068], [6.477, 6.801, 10.366], [8.601, 8.456, 15.924], [10.165, 4.947, 10.569], [4.196, 3.923, 13.726], [1.498, 8.148, 5.481], [10.365, 4.466, 9.069], [7.353, 2.051, 12.644], [6.758, 9.815, 5.851], [2.825, 8.132, 7.692], [6.075, 3.253, 10.039], [8.307, 6.558, 8.362], [2.994, 7.885, 6.084], [3.88, 8.19, 10.078], [2.775, 0.619, 10.282], [5.416, 4.312, 12.799], [8.932, 0.849, 6.901], [0.008, 7.831, 12.565], [9.318, 9.075, 5.583], [3.603, 5.219, 7.162], [0.397, 2.699, 7.154], [4.455, 2.186, 7.549], [5.073, 0.924, 6.712], [5.18, 3.942, 11.22], [0.745, 6.153, 10.781], [5.297, 2.321, 8.948], [10.45, 8.149, 7.691], [1.056, 3.74, 8.262], [5.247, 8.239, 12.278], [9.045, 8.014, 8.52], [8.076, 9.159, 7.942], [2.063, 5.662, 23.459], [0.17, 9.814, 17.615], [9.058, 5.662, 23.456], [5.529, 8.668, 18.281], [7.614, 5.963, 15.295], [3.742, 6.009, 19.406], [3.943, 7.39, 17.747], [7.342, 0.715, 19.389], [9.051, 2.852, 23.515], [2.057, 0.411, 23.465], [0.309, 1.703, 23.093], [0.313, 0.45, 21.509], [8.897, 3.382, 17.945], [9.065, 9.541, 21.996], [9.063, 0.413, 23.467], [0.308, 3.176, 21.707], [3.81, 6.951, 23.091], [3.882, 2.213, 17.904], [1.969, 6.933, 19.593], [5.56, 8.101, 23.518], [7.267, 5.985, 19.443], [5.556, 0.411, 23.451], [9.056, 8.492, 18.044], [7.318, 0.444, 21.509], [2.061, 4.289, 21.988], [9.046, 4.545, 19.832], [2.1, 4.476, 19.743], [1.988, 1.877, 19.553], [5.602, 3.293, 18.162], [0.248, 4.311, 17.827], [9.056, 4.287, 21.989], [7.296, 5.698, 21.509], [0.256, 5.84, 19.301], [3.808, 0.785, 19.41], [9.22, 1.806, 19.187], [5.553, 4.291, 21.992], [2.063, 2.854, 23.516], [9.014, 7.08, 19.559], [2.06, 8.104, 23.517], [5.517, 7.136, 19.688], [9.107, 9.801, 19.783], [7.165, 2.006, 17.757], [7.315, 8.422, 21.706], [0.987, 1.627, 17.248], [5.556, 5.659, 23.47], [7.16, 7.33, 17.765], [3.798, 0.442, 21.504], [5.471, 3.922, 16.124], [5.561, 9.533, 21.988], [5.553, 2.852, 23.516], [2.019, 9.874, 19.858], [3.811, 8.418, 21.698], [5.658, 9.832, 19.907], [3.805, 1.702, 23.085], [2.109, 3.248, 17.995], [3.807, 3.166, 21.69], [5.48, 4.573, 19.806], [7.31, 6.951, 23.093], [0.313, 8.422, 21.696], [0.315, 5.699, 21.504], [7.303, 3.172, 21.697], [0.408, 0.596, 19.303], [0.313, 6.955, 23.087], [2.062, 9.54, 21.99], [3.814, 5.695, 21.507], [1.365, 0.177, 15.888], [0.036, 7.073, 17.554], [3.996, 9.977, 17.93], [7.306, 1.705, 23.087], [9.065, 8.102, 23.519], [3.749, 4.785, 17.732], [5.545, 8.398, 15.806], [3.86, 6.116, 15.359], [9.964, 6.68, 15.281], [10.307, 0.299, 14.571], [2.839, 2.735, 14.21], [7.302, 9.893, 17.836], [2.872, 1.1, 15.07], [3.869, 7.718, 15.99], [1.104, 5.627, 13.4], [7.11, 7.474, 15.964], [7.889, 4.292, 14.87], [1.998, 8.489, 18.107], [5.611, 1.828, 19.697], [3.354, 1.73, 12.696], [7.99, 0.764, 15.852], [4.603, 0.012, 14.118], [2.734, 3.674, 15.819], [8.532, 3.052, 15.938], [2.493, 8.87, 15.754]]}, "structure_after_r2SCAN": {"cell_angstrom": [10.5, 10.5, 29.0], "elements": "Si Si O O O Si O Si Si O O Si O O Si O O O O O O Si O O Si Si Si Si O O O Si O O O O Si O Si O O O O O Si O O O Si O O Si O Si O O Si O O O Si O Si O O O O O Si O Si O O O O Hf O Hf O Hf O O Hf O Hf Hf O O Hf O O O Hf O Hf O Hf O O O Hf O Hf O Hf Hf O Hf O O O O O O O O O O O O Hf O O O O Hf Hf O O Hf O O O Hf Hf Hf O Hf O O Hf O O O O Ca O Al O O Al O Al Al Ca O O Ca Ca O O O", "tags": "011011000100011110110110101111011001110111111100100100111010000011000100212111112222122221121212211111221112212111212121221212121222212221112211111111111111111111", "positions_angstrom": [[5.265, 9.789, 6.537], [7.507, 5.802, 9.557], [6.933, 3.583, 13.191], [4.364, 3.748, 6.942], [8.609, 5.395, 10.688], [0.24, 4.199, 13.254], [2.082, 4.79, 7.592], [4.171, 7.804, 8.55], [0.012, 1.104, 7.264], [3.346, 9.874, 12.303], [4.382, 6.175, 8.27], [0.307, 8.926, 6.272], [2.952, 1.602, 7.747], [6.692, 0.993, 13.494], [9.202, 8.473, 11.726], [9.028, 1.928, 12.746], [5.991, 5.878, 12.721], [5.263, 8.869, 7.915], [10.533, 3.895, 11.661], [9.189, 10.021, 12.108], [6.665, 4.502, 9.063], [3.757, 8.44, 11.647], [1.797, 2.931, 9.471], [0.81, 10.486, 6.376], [10.079, 0.676, 12.834], [8.231, 9.89, 6.509], [1.183, 6.774, 12.181], [6.428, 7.179, 11.904], [7.534, 4.714, 17.648], [0.982, 0.705, 12.034], [0.596, 0.721, 8.762], [4.302, 4.694, 15.586], [1.118, 3.03, 13.84], [3.448, 6.298, 5.901], [4.139, 8.991, 5.611], [7.85, 7.805, 12.339], [2.586, 0.765, 11.8], [7.081, 2.294, 10.932], [2.056, 1.378, 9.08], [2.651, 7.405, 12.177], [9.292, 8.262, 10.12], [9.382, 4.74, 13.88], [6.491, 6.849, 10.306], [8.768, 8.584, 15.614], [10.176, 4.975, 10.555], [4.285, 4.022, 13.663], [1.498, 8.148, 5.481], [10.365, 4.466, 9.069], [7.409, 2.076, 12.55], [6.758, 9.815, 5.851], [2.825, 8.132, 7.692], [6.091, 3.248, 10.006], [8.307, 6.558, 8.362], [2.994, 7.885, 6.084], [3.882, 8.222, 10.066], [2.829, 0.573, 10.202], [5.499, 4.345, 12.687], [8.932, 0.849, 6.901], [-0.015, 7.84, 12.552], [9.318, 9.075, 5.583], [3.603, 5.219, 7.162], [0.397, 2.699, 7.154], [4.455, 2.186, 7.549], [5.073, 0.924, 6.712], [5.178, 3.953, 11.148], [0.742, 6.202, 10.738], [5.297, 2.321, 8.948], [10.45, 8.149, 7.691], [1.056, 3.74, 8.262], [5.256, 8.265, 12.246], [9.045, 8.014, 8.52], [8.076, 9.159, 7.942], [2.274, 5.769, 23.108], [0.372, 9.902, 17.293], [9.27, 5.769, 23.105], [5.714, 8.773, 17.964], [7.688, 6.109, 15.046], [3.962, 6.088, 19.049], [4.129, 7.48, 17.425], [7.54, 0.818, 19.064], [9.263, 2.96, 23.164], [2.268, 0.518, 23.114], [0.521, 1.81, 22.742], [0.525, 0.557, 21.159], [9.126, 3.469, 17.649], [9.276, 9.648, 21.645], [9.274, 0.52, 23.116], [0.52, 3.283, 21.356], [4.022, 7.059, 22.741], [4.11, 2.31, 17.577], [2.176, 7.017, 19.243], [5.771, 8.209, 23.168], [7.466, 6.092, 19.106], [5.767, 0.518, 23.101], [9.244, 8.6, 17.739], [7.529, 0.552, 21.158], [2.272, 4.396, 21.637], [9.259, 4.652, 19.486], [2.361, 4.578, 19.373], [2.205, 1.988, 19.225], [5.813, 3.402, 17.865], [0.468, 4.414, 17.492], [9.267, 4.394, 21.639], [7.508, 5.805, 21.158], [0.459, 5.949, 18.958], [4.017, 0.886, 19.066], [9.431, 1.897, 18.885], [5.765, 4.399, 21.641], [2.274, 2.961, 23.165], [9.213, 7.185, 19.233], [2.272, 8.211, 23.166], [5.713, 7.247, 19.363], [9.303, 9.899, 19.436], [7.368, 2.105, 17.465], [7.526, 8.529, 21.356], [1.178, 1.724, 16.952], [5.767, 5.767, 23.119], [7.348, 7.453, 17.453], [4.01, 0.55, 21.153], [5.822, 4.031, 15.718], [5.772, 9.64, 21.637], [5.764, 2.959, 23.165], [2.239, 9.978, 19.494], [4.023, 8.525, 21.348], [5.844, 9.954, 19.558], [4.017, 1.81, 22.734], [2.338, 3.361, 17.665], [4.019, 3.273, 21.34], [5.708, 4.686, 19.477], [7.521, 7.058, 22.742], [0.525, 8.529, 21.346], [0.526, 5.806, 21.154], [7.514, 3.279, 21.346], [0.632, 0.712, 18.987], [0.524, 7.063, 22.736], [2.273, 9.647, 21.639], [4.026, 5.802, 21.157], [1.49, 0.25, 15.628], [0.219, 7.183, 17.231], [4.214, 10.1, 17.548], [7.517, 1.812, 22.737], [9.277, 8.209, 23.168], [4.109, 4.851, 17.357], [5.695, 8.526, 15.499], [4.077, 6.191, 15.031], [10.018, 6.719, 15.028], [10.377, 0.354, 14.4], [2.871, 2.804, 14.007], [7.484, 10.0, 17.5], [2.99, 1.17, 14.786], [4.042, 7.768, 15.682], [1.144, 5.643, 13.33], [7.27, 7.641, 15.664], [7.802, 4.379, 14.802], [2.187, 8.568, 17.781], [5.813, 1.954, 19.383], [3.301, 2.015, 12.413], [8.174, 0.838, 15.592], [4.762, -0.062, 14.248], [2.943, 3.742, 15.591], [8.7, 3.13, 15.681], [2.716, 8.963, 15.42]]}, "run_times": ["melt and quench of 2 cells with the learned potential PET-MAD, 64 runs (162 atoms): 1,917 to 4,628 s each on 4 vCPUs (AMD EPYC, Intel Xeon).", "r²SCAN relaxation, 128 runs (162 atoms): 103 to 1,247 s each on 16 vCPUs (AMD EPYC, Intel Xeon).", "HSE06 single point, 4 runs (162 atoms): 404 to 486 s each on 16 vCPUs (AMD EPYC)."]}